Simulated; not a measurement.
{"formula": "TeI4", "space_group": "I4_1/amd", "property": "relaxed structure and ground state", "method": {"name": "PBEsol", "program": "VASP 6.6.1", "in_general": "The crystal is relaxed with density functional theory in VASP, a plane-wave PAW code, using PBEsol, a GGA functional, with spin. DFT starts from a learned potential's guess (PET-MAD or PET-OMat) where that lies near the starting structure, and from the starting structure too where the guess goes far. A few collinear magnetic orders are tried wherever a moment survives, and the relaxation keeps the starting symmetry unless such an order lowers it. All this is at 0 K, for perfectly ordered crystals, without zero-point energy, spin–orbit coupling, a Hubbard U or long-range dispersion forces. VASP gives the energies, forces and stresses, and our own optimiser moves the atoms and the cell, with the stress corrected for the finite cutoff.", "caveats": ["Spin–orbit coupling, which is left out, may narrow this gap. In our tests on 207 iodides, pooled over methods from PBE and r²SCAN to hybrids and G₀W₀, it took 0.2 eV off the gap in the median, and up to 0.5."]}, "values": {"volume_Å3_per_atom": 41.13, "density_g_per_cm3": 5.13, "formation_energy_eV_per_atom": -0.091, "band_gap_eV": 1.47, "least_direct_gap_eV": 1.5, "magnetic_order": "none"}, "structure": {"origin_choice": 2, "cell": {"a": 16.796, "c": 11.663}, "sites": [["Te", "16h", 0, 0.1113, 0.2286], ["I", "16h", 0, 0.1209, 0.5041], ["I", "16h", 0, 0.1272, -0.008], ["I", "32i", 0.1242, 0.0011, 0.2388]], "relaxed_in": "PBEsol", "starting_structure": "a calculated one from the Materials Project", "before_relaxation": {"space_group": "I4_1/amd", "origin_choice": 2, "cell": {"a": 17.337, "c": 12.095}, "sites": [["Te", "16h", 0, 0.1116, 0.23], ["I", "16h", 0, 0.124, 0.5014], ["I", "16h", 0, 0.1259, 0.0015], ["I", "32i", 0.1201, 0.0045, 0.2399]]}}, "notes_on_the_results": {"notes": ["Relaxed TeI₄: space group I4_1/amd, 40 atoms in the primitive cell, 41.13 Å³ per atom, 5.13 g/cm³", "Neighbours: Te has 6 I (3 at 2.77 to 2.79 and 3 at 3.19 to 3.22 Å). I1 has 3 Te (2 at 3.19 and 1 at 3.22 Å). I2 has 1 Te at 2.77 Å. I3 has 1 Te at 2.79 Å.", "The strongest bonds, judged by their lengths, form separate Te₄I₁₆ groups, and the shortest contact between those is I–I at 3.99 Å.", "Formation energy: −0.091 eV per atom, from trigonal Te (space group P3_121) and solid I₂ (space group Cmce).", "Magnetism: no moments survive from a start with parallel spins.", "Band gap (PBEsol): 1.47 eV, indirect, from the zone-boundary point k = (0.5, 0, 0.5) to a point near k = (1, 0, 0.11). At their nearest, the two edges' k-points lie 0.28 Å⁻¹ apart. The least direct gap is 1.50 eV, at a point near k = (0.96, 0, 0.09). Spin–orbit coupling, which is left out, may narrow this gap. In our tests on 207 iodides, pooled over methods from PBE and r²SCAN to hybrids and G₀W₀, it took 0.2 eV off the gap in the median, and up to 0.5. Here k is in the reciprocal axes of the conventional cell."]}, "run_times": {"this_calculation": ["The learned potential PET-MAD, first guess at the structure, which DFT may not use (40 atoms): 12 s on 4 vCPUs (AMD EPYC).", "VASP, PBEsol single point (40 atoms, 4 k-points, spin-polarised, light settings): 7.5 min on 32 vCPUs (Intel Xeon).", "The learned potential PET-OMat, finite-difference Hessian to precondition DFT's relaxation, 2 runs (40 atoms): 9 to 10 s each on 4 vCPUs (AMD EPYC).", "VASP, PBEsol relaxation, 2 runs (40 atoms): 11 min (3×3×3 k-mesh, 3 steps) and 18 min (4 k-points, 6 steps) on 32 vCPUs (AMD EPYC).", "VASP, PBEsol single point with band energies (40 atoms, 2×2×2 k-mesh, bands at 184 k-points): 44 min on 32 vCPUs (AMD EPYC).", "Together these used 43 vCPU-hours."]}}